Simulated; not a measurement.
{"formula": "CaBi2ZrO6", "space_group": "R3", "property": "refractive index and optical absorption", "method": {"name": "r²SCAN by independent particles, moved to HSE06's gap, without excitons, local fields, phonons or spin–orbit coupling", "program": "dft", "known_error": "In our tests on 54 crystals with direct gaps over 1.2 eV, it missed the refractive index measured below the gap by 3% on average, while Abbe numbers were about a quarter too high, and absorption near the edge was often only half the measured."}, "notes": ["The onsets share the error of HSE06's gap. In our tests on 56 compounds of Tl, Pb or Bi, HSE06 without spin–orbit coupling missed the measured gap by 0.5 eV on average, and was usually too wide.", "Coordinates of k are in the reciprocal axes of the conventional cell.", "The remaining notes are on the crystal's structure and ground state.", "With spin–orbit coupling a gap in r²SCAN is usually too narrow, so it needn't be nearer the real one than the gap without."], "caution": "Some of these results are doubtful; see the notes after them.", "structure": {"cell": {"a": 5.932, "c": 14.879}, "sites": [["Ca", "3a", 0, 0, 0], ["Bi", "3a", 0, 0, 0.2172], ["Bi", "3a", 0, 0, 0.714], ["Zr", "3a", 0, 0, 0.5042], ["O", "9b", 0.0148, 0.4199, 0.7804], ["O", "9b", 0.0271, 0.7503, 0.6087]], "relaxed_in": "r²SCAN", "starting_structure": "a calculated one from the Alexandria database"}, "values": {"refractive_index_at_long_wavelengths": 2.22, "electronic_permittivity": 4.93, "refractive_index_at_589_nm": 2.3, "refractive_index_at_589_nm_by_polarisation": {"across c": 2.32, "along c": 2.26}, "birefringence_at_long_wavelengths": 0.049, "birefringence_at_589_nm": 0.06, "abbe_number": 21, "onset_of_direct_absorption_at_1_per_μm_eV": 4.4, "onset_above_band_gap_eV": 0.09, "onset_of_direct_absorption_at_10_per_μm_eV": 4.45, "direct_absorption_at_589_nm_per_μm": 0, "efficiency_of_an_ideal_solar_cell_0.5_μm_thick_by_direct_absorption_percent": 0.0}, "ground_state": {"method": "r²SCAN", "program": "dft", "energy_above_hull_meV_per_atom": 46, "magnetic_order": "none"}, "notes_on_the_results": {"notes": ["Every transition is moved up by 0.69 eV, which makes the least direct gap 4.40 eV, as in HSE06. The band gap in HSE06 is 4.30 eV, and without phonons nothing is absorbed between the two.", "The transition across r²SCAN's least direct gap, at the zone-boundary point k = (0, 0.5, 1), is allowed: its Kane energy 2|p|²/m is 1.38 eV, as a mean over polarisations (1.8 across c and 0.60 along c).", "Up to 11 eV, the mean ε₂, smoothed, has peaks of 4.9 at 5.2 eV, 8.7 at 6.2 eV, 5.5 at 8.8 eV and 3.5 at 9.8 eV.", "Spin–orbit coupling, which is left out, narrows the least direct gap by 0.63 eV, and may move the onsets by as much.", "The remaining notes are on the crystal's structure and ground state.", "Without spin–orbit coupling, a wide gap in r²SCAN of an oxide of Bi is typically within about 10% of the measured edge of absorption."]}, "run_times": {"this_property": ["HSE06 single point with band energies (10 atoms, 50 k-points, bands at 3 k-points): 22 s on 16 vCPUs (AMD EPYC).", "r²SCAN single point with independent-particle optics, 2 runs (10 atoms, 5×5×5 k-mesh): 17 s (1 k-point for the optics, 29 empty bands) and 4.4 min (43 empty bands) on 4 vCPUs (AMD EPYC).", "Together these used 25 vCPU-minutes."]}}